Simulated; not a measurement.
{"formula": "ScPd2In2", "space_group": "P-3m1", "property": "relaxed structure and formation energy", "method": {"name": "r²SCAN", "program": "dft", "known_error": "On alloys and other crystals with few anions or none in our tests, it missed measured formation enthalpies by 0.05 eV per atom and volumes by 1.5% on average. Its competing phases and elements may have used one too. Put on one zero, their energies agreed within 0.13 meV per atom in nine of ten, but about one magnetic run in fifty ended in another state."}, "notes": ["A learned potential took the relaxation's first steps, and DFT finished it. No distortion of lower symmetry was looked for, except any that an order of spins or orbitals brings, so the crystal may be unstable against one.", "The hull is built from a list of measured and predicted phases of these elements, in the same method. Most of those were relaxed by a learned potential and then loosely by DFT, which in a few left the potential's cell as it was.", "In our tests the cohesive energies of 22 transition metals missed by 0.4 eV per atom on average, and a compound carries its elements' errors in proportion.", "The states at the Fermi level are averaged over about 0.1 eV.", "The formation energy is relative to hcp Sc (ferromagnetic in r²SCAN, unlike the real metal; the moments lower that metal by about 40 meV per Sc atom), fcc Pd (ferromagnetic in r²SCAN, unlike the real metal; the moments lower that metal by about 10 meV per Pd atom) and tetragonal In.", "Our list of phases has no other structure of this formula, so none was compared."], "structure": {"cell": {"a": 4.581, "c": 5.477}, "sites": [["Sc", "1a", 0, 0, 0], ["Pd", "2d", "1/3", "2/3", 0.1479], ["In", "2d", "1/3", "2/3", 0.6446]], "relaxed_in": "r²SCAN", "before_relaxation": {"source": "a calculated one from the Alexandria database", "space_group": "P-3m1", "cell": {"a": 4.626, "c": 5.503}, "sites": [["Sc", "1a", 0, 0, 0], ["Pd", "2d", "1/3", "2/3", 0.1486], ["In", "2d", "1/3", "2/3", 0.6459]]}}, "values": {"formation_energy_eV_per_atom": -0.744, "energy_above_hull_meV_per_atom": 6, "cohesive_energy_eV_per_atom": 4.15, "band_gap_eV": 0.0, "states_at_fermi_level_per_eV_per_atom": 0.32, "unenhanced_sommerfeld_coefficient_mJ_per_K2_per_mol_of_atoms": 0.75, "density_g_per_cm3": 8.13, "volume_Å3_per_atom": 19.91, "magnetic_order": "none", "dimensions_of_bonding": 3, "is_polar": false, "nearest_neighbours_Å": {"Pd–In": 2.72, "Sc–Pd": 2.77}, "neighbours": {"Sc": "6 Pd at 2.77 Å and 6 In at 3.28 Å", "Pd": "5 In (1 at 2.72, 1 at 2.76 and 3 at 2.88 Å), 3 Sc at 2.77 Å and 3 Pd at 3.10 Å", "In": "5 Pd (1 at 2.72, 1 at 2.76 and 3 at 2.88 Å), 3 In at 3.08 Å and 3 Sc at 3.28 Å"}, "lowest_mixture_of_other_formulas": [{"formula": "ScPd2In", "space_group": "Fm-3m", "share_of_atoms": 0.48, "formation_energy_eV_per_atom": -0.882, "structure_is_from": "the Materials Project"}, {"formula": "ScPdIn2", "space_group": "I4mm", "share_of_atoms": 0.32, "formation_energy_eV_per_atom": -0.673, "structure_is_by_analogy": true}, {"formula": "Pd2In3", "space_group": "P-3m1", "share_of_atoms": 0.2, "formation_energy_eV_per_atom": -0.556, "structure_is_from": "the Materials Project"}], "energy_above_that_mixture_meV_per_atom": 6}, "notes_on_the_results": {"notes": ["The relaxed crystal is itself among the listed phases, one from Alexandria.", "No lower state came from starting with parallel or opposed spins."]}, "run_times": {"relaxation_and_ground_state": ["The learned potential PET-MAD, first guess at the structure, which DFT may not use (5 atoms): 10 s on 4 vCPUs (AMD EPYC).", "r²SCAN single point, 9 runs: from 7 s (5 atoms, 5×5×5 k-mesh, spin-polarised) to 17 s (10 atoms, 243 k-points, spin-polarised, light settings) on 4 vCPUs (AMD EPYC), summing to 87 s.", "r²SCAN single point, 2 runs (10 atoms, spin-polarised, light settings): 11 s (224 k-points) and 12 s (256 k-points) on 16 vCPUs (AMD EPYC).", "r²SCAN relaxation (5 atoms, 448 k-points, 5 steps): 13 s on 4 vCPUs (AMD EPYC).", "r²SCAN single point with band energies (5 atoms, 525 k-points, bands at 231 k-points): 16 s on 4 vCPUs (AMD EPYC).", "Together these used 15 vCPU-minutes."]}}